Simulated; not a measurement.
{"material": "amorphous Ta₂O₅ on 4H-SiC", "family": "amorphous insulators on GaN and silicon carbide", "design": {"channel": "4H-SiC", "host": "Ta", "guest": "Ta", "share": 0.1, "nitrogen": 0}, "what": "one cell of amorphous Ta₂O₅", "formula": "Ta28O70", "method": "Quenched from the melt with the learned potential PET-MAD, which also gave the vibrations, and relaxed with its cell in r²SCAN (our DFT code). The gap with vibrations is from one snapshot, so its difference from the gap at rest is noisy. A gap is at Γ. It passes over one filled level for every 20 anions, and up to as many empty ones that are spread over fewer than ten atoms. The optical permittivity is from r²SCAN in VASP.", "check_against_measurements": {"summary": "Barriers for holes were compared with 18 photoemission values from three groups, mostly of simple oxides on GaN. A change of insulator within one group's values was 0.63 eV off, against 1.03 eV for predicting no change, but among the metal oxides alone it was hardly better than predicting no change. Barriers for electrons failed the same check (1.6 eV off, no better than no change), and oxynitrides, the interface's own dipole and the other properties are unchecked.", "properties": {"barrier for holes": {"bar": "missed, with an error in a change of 0.63 eV, where 0.5 was allowed and predicting no change gives 1.03", "least_change_taken_as_resolved": "0.65 eV"}}, "failed": {"barrier for electrons": "an error in a change of 1.63 eV, against a bar of 0.50 and 1.60 for predicting no change"}}, "caveats": ["The hybrid's gaps of these glasses can miss those of real films by about 2 eV either way. Silica's is 9.9 eV against a measured 8.9 (Afanas'ev and Stesmans, 2000), and MgO's barriers on GaN are 2.3 eV for holes and 0.1 for electrons, against a measured 1.2 and 2.8 (Supardan and colleagues, 2019)."], "caution": "Some of these results are doubtful; see the notes after them.", "quench_ps": 13.8, "partly_crystallised": false, "density_g_cm3": 7.064, "optical_permittivity_zz": 4.134, "gap_ev": {"r2scan": 4.027, "hse06": 5.078, "dielectric_dependent_pbe0": 5.769, "dielectric_dependent_pbe0_with_vibrations": 5.697}, "cations": {"Ta": {"anions_around": 5.5, "median_bond_angstrom": 1.948}}, "largest_force_left_ev_angstrom": 0.018, "structure_from_learned_potential": {"lattice_angstrom": [[11.332, 0.0, 0.0], [0.0, 11.332, 0.0], [0.0, 0.0, 11.332]], "sites_fractional": [["O", 0.3515, 0.9276, 0.8462], ["O", 0.2098, 0.0605, 0.6047], ["O", 0.8599, 0.741, 0.4536], ["O", 0.6081, 0.9209, 0.4259], ["Ta", 0.3976, 0.5884, 0.6358], ["O", 0.31, 0.6918, 0.7493], ["O", 0.6853, 0.5388, 0.6213], ["Ta", 0.2033, 0.4534, 0.9274], ["O", 0.4895, 0.5246, 0.7539], ["O", 0.2329, 0.0848, 0.3439], ["Ta", 0.8523, 0.178, 0.5479], ["O", 0.5912, 0.8501, 0.9634], ["O", 0.787, 0.8632, 0.8392], ["O", 0.1276, 0.409, 0.4265], ["O", 0.3729, 0.9219, 0.4683], ["Ta", 0.9908, 0.7768, 0.3666], ["Ta", 0.3029, 0.0488, 0.1826], ["Ta", 0.9691, 0.4553, 0.4087], ["O", 0.0978, 0.8467, 0.4787], ["Ta", 0.3344, 0.0815, 0.4735], ["O", 0.3025, 0.2561, 0.5334], ["O", 0.1311, 0.8735, 0.7453], ["O", 0.2443, 0.5237, 0.5926], ["Ta", 0.2884, 0.4117, 0.4735], ["O", 0.1839, 0.618, 0.9344], ["O", 0.3617, 0.7581, 0.0026], ["O", 0.7074, 0.7761, 0.6066], ["O", 0.6014, 0.4433, 0.9451], ["O", 0.5031, 0.8123, 0.2358], ["O", 0.8185, 0.4418, 0.7978], ["O", 0.7675, 0.869, 0.1098], ["O", 0.5046, 0.1188, 0.5357], ["Ta", 0.0411, 0.1155, 0.984], ["O", 0.0944, 0.2933, 0.6616], ["O", 0.5515, 0.3607, 0.1825], ["O", 0.4456, 0.0993, 0.3203], ["O", 0.9207, 0.9103, 0.6731], ["O", 0.3349, 0.2274, 0.1558], ["O", 0.3488, 0.437, 0.0153], ["O", 0.7271, 0.0768, 0.6461], ["Ta", 0.5995, 0.0754, 0.3828], ["Ta", 0.4755, 0.7906, 0.4075], ["Ta", 0.387, 0.3776, 0.1653], ["O", 0.3959, 0.1648, 0.7317], ["O", 0.275, 0.3651, 0.7991], ["O", 0.0547, 0.4416, 0.8409], ["O", 0.171, 0.0673, 0.0833], ["O", 0.9101, 0.3009, 0.4598], ["Ta", 0.0724, 0.6969, 0.0749], ["Ta", 0.3795, 0.7177, 0.1737], ["O", 0.9782, 0.0725, 0.5337], ["O", 0.4732, 0.5759, 0.1495], ["O", 0.5694, 0.9462, 0.7392], ["O", 0.1114, 0.8201, 0.9562], ["O", 0.9763, 0.6877, 0.7583], ["O", 0.8986, 0.9293, 0.337], ["O", 0.6923, 0.6397, 0.857], ["Ta", 0.231, 0.223, 0.7254], ["Ta", 0.6588, 0.4885, 0.7812], ["O", 0.1576, 0.1579, 0.8566], ["O", 0.9513, 0.2577, 0.9909], ["O", 0.8066, 0.5211, 0.3998], ["Ta", 0.9613, 0.3987, 0.7133], ["O", 0.0257, 0.6153, 0.3584], ["O", 0.4417, 0.4768, 0.514], ["O", 0.9063, 0.7475, 0.9768], ["O", 0.9698, 0.3755, 0.2507], ["Ta", 0.0748, 0.95, 0.605], ["O", 0.8713, 0.2536, 0.6919], ["O", 0.7154, 0.1768, 0.447], ["O", 0.2088, 0.6631, 0.1581], ["O", 0.6917, 0.0732, 0.2388], ["O", 0.3252, 0.4289, 0.3088], ["O", 0.4621, 0.7214, 0.5646], ["Ta", 0.4941, 0.9747, 0.9215], ["O", 0.612, 0.3082, 0.7217], ["Ta", 0.9702, 0.8245, 0.8286], ["O", 0.3527, 0.6966, 0.3458], ["Ta", 0.9524, 0.3949, 0.0931], ["O", 0.4309, 0.0274, 0.0633], ["O", 0.2943, 0.8882, 0.1974], ["O", 0.128, 0.3836, 0.0555], ["O", 0.5743, 0.1155, 0.8764], ["O", 0.9602, 0.4946, 0.5807], ["Ta", 0.7305, 0.6357, 0.4933], ["Ta", 0.7338, 0.7523, 0.9788], ["Ta", 0.2637, 0.7855, 0.8715], ["Ta", 0.5611, 0.1563, 0.7095], ["O", 0.9809, 0.5588, 0.0746], ["Ta", 0.7228, 0.9097, 0.6927], ["O", 0.7836, 0.4161, 0.1023], ["O", 0.008, 0.7904, 0.1971], ["O", 0.9724, 0.0074, 0.8915], ["O", 0.6076, 0.6741, 0.3973], ["Ta", 0.6312, 0.4853, 0.0953], ["O", 0.6965, 0.6411, 0.0968], ["Ta", 0.8276, 0.9851, 0.2014], ["O", 0.9394, 0.0706, 0.1223]]}, "structure_after_r2scan": {"lattice_angstrom": [[11.302, -0.231, 0.083], [-0.231, 11.172, -0.459], [0.083, -0.459, 11.543]], "sites_fractional": [["O", 0.3611, 0.9245, 0.8741], ["O", 0.215, 0.0597, 0.5879], ["O", 0.8417, 0.7299, 0.4217], ["O", 0.6104, 0.9162, 0.4254], ["Ta", 0.3812, 0.5963, 0.6325], ["O", 0.2949, 0.7057, 0.7456], ["O", 0.6755, 0.5473, 0.6234], ["Ta", 0.1776, 0.4394, 0.9504], ["O", 0.4724, 0.5561, 0.7615], ["O", 0.2408, 0.0516, 0.3099], ["Ta", 0.8512, 0.1895, 0.5752], ["O", 0.6096, 0.887, 0.9896], ["O", 0.7994, 0.8557, 0.8459], ["O", 0.1179, 0.3797, 0.4058], ["O", 0.3717, 0.9052, 0.4497], ["Ta", 0.9873, 0.7534, 0.3605], ["Ta", 0.3223, 0.0696, 0.1583], ["Ta", 0.9605, 0.4312, 0.4068], ["O", 0.0868, 0.8364, 0.4839], ["Ta", 0.3262, 0.0685, 0.449], ["O", 0.327, 0.2371, 0.4581], ["O", 0.1243, 0.8809, 0.7432], ["O", 0.2274, 0.5452, 0.5761], ["Ta", 0.2648, 0.3941, 0.4881], ["O", 0.1833, 0.6081, 0.9307], ["O", 0.3919, 0.7173, 0.9847], ["O", 0.7134, 0.774, 0.5918], ["O", 0.5818, 0.4517, 0.9372], ["O", 0.5148, 0.8095, 0.2345], ["O", 0.801, 0.483, 0.812], ["O", 0.7996, 0.8978, 0.1176], ["O", 0.4888, 0.0974, 0.5382], ["Ta", 0.0463, 0.1262, 0.9908], ["O", 0.188, 0.3128, 0.6253], ["O", 0.5528, 0.3814, 0.1791], ["O", 0.4673, 0.0849, 0.3137], ["O", 0.921, 0.8905, 0.6805], ["O", 0.3421, 0.2463, 0.1837], ["O", 0.2758, 0.4541, 0.0832], ["O", 0.7336, 0.0659, 0.6677], ["Ta", 0.6034, 0.0746, 0.4011], ["Ta", 0.4753, 0.781, 0.3969], ["Ta", 0.3847, 0.4087, 0.1948], ["O", 0.4001, 0.1818, 0.7216], ["O", 0.2788, 0.3538, 0.8476], ["O", 0.0547, 0.4262, 0.8254], ["O", 0.1964, 0.0813, 0.0567], ["O", 0.9007, 0.2715, 0.4496], ["Ta", 0.0627, 0.6882, 0.0586], ["Ta", 0.3803, 0.7346, 0.1594], ["O", 0.9727, 0.0764, 0.5738], ["O", 0.4667, 0.5749, 0.141], ["O", 0.5808, 0.8997, 0.7645], ["O", 0.1179, 0.8135, 0.9495], ["O", 0.9772, 0.6603, 0.7626], ["O", 0.9401, 0.9275, 0.3341], ["O", 0.6711, 0.6642, 0.8688], ["Ta", 0.2417, 0.2209, 0.7356], ["Ta", 0.631, 0.5146, 0.7818], ["O", 0.1283, 0.1491, 0.832], ["O", 0.8959, 0.217, 0.0041], ["O", 0.7967, 0.4965, 0.4043], ["Ta", 0.9435, 0.4871, 0.7335], ["O", 0.0231, 0.5924, 0.3646], ["O", 0.4212, 0.4476, 0.5537], ["O", 0.9114, 0.7393, 0.974], ["O", 0.9408, 0.3613, 0.2393], ["Ta", 0.0735, 0.9497, 0.6089], ["O", 0.8866, 0.3031, 0.6879], ["O", 0.6817, 0.1941, 0.5224], ["O", 0.2016, 0.7069, 0.1428], ["O", 0.742, 0.0931, 0.3014], ["O", 0.3359, 0.4518, 0.3421], ["O", 0.4516, 0.7141, 0.5498], ["Ta", 0.513, 0.9901, 0.9152], ["O", 0.6064, 0.3334, 0.7191], ["Ta", 0.9775, 0.8254, 0.8293], ["O", 0.3459, 0.6977, 0.3196], ["Ta", 0.9256, 0.3694, 0.0846], ["O", 0.4585, 0.0788, 0.0494], ["O", 0.337, 0.8995, 0.1382], ["O", 0.0926, 0.3079, 0.0234], ["O", 0.5782, 0.1214, 0.8366], ["O", 0.9581, 0.4879, 0.5701], ["Ta", 0.7169, 0.6222, 0.4838], ["Ta", 0.736, 0.7756, 0.9931], ["Ta", 0.2785, 0.7726, 0.8913], ["Ta", 0.5703, 0.176, 0.6825], ["O", 0.0205, 0.5175, 0.052], ["Ta", 0.7306, 0.8981, 0.7025], ["O", 0.778, 0.4378, 0.082], ["O", 0.9779, 0.7386, 0.1946], ["O", 0.9807, 0.9877, 0.9167], ["O", 0.5953, 0.6474, 0.3878], ["Ta", 0.6203, 0.5006, 0.0856], ["O", 0.6905, 0.663, 0.0988], ["Ta", 0.8672, 0.0066, 0.2253], ["O", 0.9863, 0.088, 0.1493]]}, "notes_on_the_results": {"known_limit": "Against 12 measured cases on GaN and SiC, ten of this method's conduction edges were within about 0.8 eV, as often high as low. MgO's was about 3 eV too low, and that of an oxide of Al and Ti 1.5 eV too high. So a change in the barrier for electrons between insulators was no better than predicting none. "}, "run_times": ["r²SCAN and HSE06 on the channel's crystal in our DFT code (8 atoms): 8 s on 16 vCPUs (Intel Xeon).", "melt, quench and vibrations of the glass with PET-MAD, 6 runs (98 atoms): 900 to 1,981 s each on 4 vCPUs (AMD EPYC, Intel Xeon).", "r²SCAN relaxation of the glass in our DFT code, 6 runs (98 atoms): 135 to 507 s each on 16 vCPUs (AMD EPYC, Intel Xeon).", "levels of the glass in our DFT code, once with HSE06 and twice with dielectric-dependent PBE0, 6 runs (98 atoms): 205 to 414 s each on 16 vCPUs (AMD EPYC).", "melt and quench of the insulator on the channel with PET-MAD, 10 runs (271 atoms): 639 to 1,954 s each on 16 vCPUs (AMD EPYC, Intel Xeon).", "r²SCAN relaxation of the stack in our DFT code, 10 runs (367 atoms): 179 to 504 s each on 16 vCPUs (AMD EPYC, Intel Xeon)."]}